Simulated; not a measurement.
{"material": "amorphous SiO₂/largely crystalline HfO₂ with an oxide layer of Y, at 3.6×10¹⁴ cations/cm²", "family": "thinner and thicker dipole layers between amorphous silica and largely crystalline hafnia", "design": {"dopant": "Y", "codopant": null, "share": 50, "cations": 4}, "added_cations_1e14_per_cm2": {"Y": 3.63}, "method": "Learned potentials made this structure. NEP89 quenched the two films, and PET-MAD relaxed them, and then, with every mass set to 25 u, melted the middle of the stack at 5000 K, held it at 3200 K for 4.5 ps, cooled it to 1400 K in 9 ps and then to 100 K, and relaxed it. r²SCAN at 500 eV (PAW, Γ point, dipole correction) then relaxed it for up to 12 steps, towards 0.12 eV/Å. Atoms tagged 0 stayed where the potentials put them, and those tagged 2 moved as one body. The undoped stacks' and crystalline oxides' values were calculated beforehand in the DFT code, with the same PAW files. A threshold shift is the vacuum step of a blank, which is the same stack with a layer of HfO₂, less this stack's. The blank's layer has as many cations as this one. What HSE06 adds to the blank is taken from a blank with eight. No cell was tested for whether bonds still join the silica to the hafnia.", "check_against_measurements": "At this dose the method failed its check. With La, Al and Y, mean shifts from the blank were 0.165 V off, where predicting no shift gives 0.166, though the three came out in the measured order. From the stack with no layer, which wasn't the check's zero, they were 0.05 V off. The measured values were interpolated or scaled from other doses, and the other elements and quantities are unchecked at this one. Measured with Y alone, in other stacks: −0.14 V for 0.1 nm of its oxide, and −0.22 V for 0.7 nm (Zheng et al., IEEE Transactions on Electron Devices, 2022).", "limits": "There is no silicon channel, gate metal or fixed charge, and the layer was put at the interface by hand. The potentials have no explicit long-range electrostatics. PET-MAD's energies favour large dipoles more than r²SCAN's do, so it probably exaggerates differences between layers. The slab's free faces can set its gap. The melt's height is fixed by an assumed volume for each oxide, which the added thickness mostly repeats.", "note": "This is one small glass. Its step scatters from glass to glass by 0.6 to 1.2 V, depending on the layer, so only the mean of many is a prediction. A state's shares are as the DFT code divides it among the atoms, and another division would give other shares.", "zero_of_the_shifts": "The blank only adds HfO₂ to HfO₂, which should shift nothing, yet its vacuum step lies 0.21 ± 0.05 V from that of the stack with no layer, for an unknown cause. So the zero of these shifts is unsure by about that much, and those from the blank were mostly more negative than the measured ones. This layer's mean shift is negative from the blank and positive from the stack with no layer, so the calculation doesn't show which way it moves a threshold.", "threshold_shift_of_all_cells_V": {"mean": -0.165, "standard_error": 0.071, "cells": 128, "mean_from_the_stack_with_no_layer": 0.048}, "r2SCAN": {"vacuum_step_hafnia_less_silica_eV": -2.983, "slab_gap_eV": 3.323, "highest_filled_state_shares": {"O": 0.95, "Si": 0.03, "Hf": 0.0, "Y": 0.01}, "lowest_empty_state_shares": {"O": 0.39, "Si": 0.0, "Hf": 0.61, "Y": 0.0}, "threshold_shift_V": 0.666, "largest_force_left_eV_per_angstrom": 0.114, "dopants": {"Y": {"effective_coordination_number": 4.78, "oxygen_bond_angstrom": 2.269, "share_of_its_oxygens_on_Si": 0.54, "share_of_its_oxygens_on_Hf": 0.46}}, "Si_O_Si_bridges": 44, "oxygens_on_one_Si": 8, "O_O_bonds": 0}, "structure_from_the_learned_potentials": {"cell_angstrom": [10.5, 10.5, 28.0], "elements": "O O Si O Si O O O O O Si Si O O O O O O O Si O O Si O O O O O Si O O O O Si O Si O Si O O Si O O O Si O O O Si O Si Si Si Si Si O O O O O O O O O Si Si Si Si O Si O Si Hf O O O Hf Hf O O O O O O Hf Hf O O O O O O O O O O O O O O O Hf Hf O O Hf Hf O O Hf Hf O O O Hf O O Hf Hf Hf O Hf O O O O O Hf O O Hf Hf O Hf O O O O Hf Hf O O Hf Hf Y Y O O O O O Y Y O", "tags": "0001001101111000001110110011010100000101011001001011111111001111100000001122122121212221211112212222221121111222212211221121211222112111121211121111111111", "positions_angstrom": [[3.497, 2.172, 6.306], [4.709, 10.22, 8.633], [0.591, 2.062, 8.668], [7.519, 2.574, 9.475], [2.102, 1.363, 6.316], [1.678, 7.81, 5.208], [0.538, 2.077, 10.283], [3.086, 3.802, 11.625], [9.574, 1.588, 8.324], [8.747, 0.251, 10.371], [6.833, 3.993, 9.786], [9.141, 5.15, 11.607], [5.468, 3.754, 10.581], [1.025, 2.388, 5.65], [9.637, 4.157, 6.399], [4.038, 8.484, 5.86], [7.383, 0.137, 8.275], [5.687, 0.768, 6.466], [4.881, 7.861, 10.814], [4.391, 4.692, 11.336], [9.925, 6.122, 10.52], [10.448, 8.305, 8.941], [4.565, 1.059, 9.643], [7.774, 4.8, 10.807], [1.365, 6.654, 7.588], [8.922, 6.267, 8.019], [8.162, 8.054, 9.855], [2.361, 7.874, 9.857], [2.509, 8.99, 5.966], [9.344, 8.737, 12.111], [2.26, 10.498, 5.44], [3.166, 1.368, 10.428], [4.19, 7.248, 8.236], [8.236, 1.189, 9.143], [9.948, 6.637, 5.673], [6.011, 10.142, 7.607], [7.526, 5.428, 5.979], [3.835, 7.199, 9.798], [5.747, 3.474, 6.38], [4.111, 1.788, 12.907], [4.978, 2.168, 6.92], [8.763, 5.9, 13.004], [9.947, 3.754, 11.942], [4.911, 2.234, 8.563], [9.001, 5.64, 6.527], [6.234, 7.948, 13.305], [5.216, 6.1, 6.34], [1.629, 1.094, 7.864], [0.125, 2.272, 11.856], [0.963, 3.523, 8.027], [5.612, 8.647, 11.985], [9.366, 7.123, 9.334], [5.31, 0.788, 12.495], [2.975, 2.226, 11.842], [8.387, 9.265, 10.958], [3.777, 5.676, 10.217], [4.588, 9.768, 12.604], [1.567, 2.052, 12.567], [6.573, 4.87, 8.433], [2.074, 9.091, 7.518], [6.855, 9.454, 11.426], [5.609, 1.029, 10.886], [9.811, 1.149, 12.718], [6.496, 0.841, 13.548], [10.289, 0.254, 14.025], [6.244, 4.941, 6.826], [4.938, 7.596, 6.868], [1.471, 7.997, 8.514], [6.199, 8.6, 7.14], [1.042, 6.544, 5.989], [1.518, 5.007, 5.706], [0.704, 3.779, 6.425], [9.823, 9.283, 18.725], [4.535, 2.537, 18.886], [6.278, 6.555, 20.977], [9.778, 4.032, 20.787], [6.194, 3.728, 18.649], [8.028, 5.44, 21.269], [8.023, 9.319, 22.723], [8.032, 10.493, 19.187], [6.278, 4.03, 20.785], [4.549, 5.113, 19.051], [2.777, 6.554, 20.979], [9.766, 5.538, 17.206], [4.527, 5.44, 21.269], [1.026, 0.192, 21.255], [8.03, 6.88, 22.789], [6.778, 10.206, 17.003], [9.776, 1.311, 20.969], [0.978, 2.709, 18.641], [0.8, 7.942, 18.51], [1.053, 7.271, 15.493], [2.878, 2.137, 17.014], [4.525, 9.32, 22.727], [4.527, 6.879, 22.792], [1.047, 5.182, 19.115], [6.274, 9.283, 20.774], [4.525, 4.066, 22.738], [9.777, 6.557, 20.967], [4.525, 1.624, 22.784], [9.778, 9.286, 20.772], [6.278, 8.029, 22.36], [4.502, 6.166, 17.061], [4.505, 10.124, 18.758], [2.777, 9.28, 20.773], [7.841, 6.396, 17.31], [9.772, 3.952, 18.626], [7.986, 2.693, 19.002], [5.929, 7.425, 17.846], [1.026, 5.44, 21.268], [9.778, 8.028, 22.354], [1.028, 4.066, 22.74], [1.026, 1.623, 22.786], [8.284, 8.016, 18.46], [2.777, 8.029, 22.36], [2.776, 1.307, 20.968], [7.926, 7.211, 15.48], [4.571, 1.044, 17.112], [9.777, 2.773, 22.367], [6.277, 2.772, 22.365], [6.264, 2.221, 17.055], [0.888, 1.35, 16.998], [8.026, 4.066, 22.742], [7.956, 5.201, 19.09], [2.775, 4.03, 20.784], [3.08, 7.594, 17.479], [4.503, 10.227, 15.628], [4.525, 0.191, 21.253], [1.022, 6.879, 22.789], [6.276, 1.307, 20.971], [8.088, 1.353, 17.535], [2.803, 3.64, 18.629], [8.026, 1.624, 22.788], [2.546, 9.163, 18.612], [9.57, 2.641, 17.026], [2.732, 4.987, 17.057], [1.042, 10.474, 19.177], [1.026, 9.318, 22.726], [1.189, 6.364, 17.254], [8.027, 0.194, 21.254], [2.122, 10.089, 16.897], [4.652, 6.755, 15.245], [6.468, 9.125, 18.636], [2.777, 2.773, 22.363], [2.685, 8.917, 15.102], [6.723, 9.651, 14.79], [6.322, 5.003, 16.916], [9.734, 0.064, 17.245], [0.922, 9.537, 13.906], [0.467, 1.281, 15.105], [8.966, 9.925, 14.599], [6.429, 5.991, 14.049], [9.732, 7.802, 13.987], [5.084, 5.317, 12.62]]}, "structure_after_r2SCAN": {"cell_angstrom": [10.5, 10.5, 28.0], "elements": "O O Si O Si O O O O O Si Si O O O O O O O Si O O Si O O O O O Si O O O O Si O Si O Si O O Si O O O Si O O O Si O Si Si Si Si Si O O O O O O O O O Si Si Si Si O Si O Si Hf O O O Hf Hf O O O O O O Hf Hf O O O O O O O O O O O O O O O Hf Hf O O Hf Hf O O Hf Hf O O O Hf O O Hf Hf Hf O Hf O O O O O Hf O O Hf Hf O Hf O O O O Hf Hf O O Hf Hf Y Y O O O O O Y Y O", "tags": "0001001101111000001110110011010100000101011001001011111111001111100000001122122121212221211112212222221121111222212211221121211222112111121211121111111111", "positions_angstrom": [[3.497, 2.172, 6.306], [4.709, 10.22, 8.633], [0.591, 2.062, 8.668], [7.524, 2.574, 9.495], [2.102, 1.363, 6.316], [1.678, 7.81, 5.208], [0.557, 2.109, 10.273], [3.06, 3.792, 11.56], [9.574, 1.588, 8.324], [8.778, 0.257, 10.345], [6.827, 3.993, 9.782], [9.126, 5.183, 11.586], [5.465, 3.758, 10.586], [1.025, 2.388, 5.65], [9.637, 4.157, 6.399], [4.038, 8.484, 5.86], [7.383, 0.137, 8.275], [5.687, 0.768, 6.466], [4.848, 7.954, 10.776], [4.375, 4.686, 11.326], [9.903, 6.154, 10.51], [10.448, 8.305, 8.941], [4.549, 1.056, 9.626], [7.752, 4.812, 10.815], [1.365, 6.654, 7.588], [8.922, 6.267, 8.019], [8.13, 8.065, 9.804], [2.345, 7.87, 9.866], [2.509, 8.99, 5.966], [9.383, 8.743, 12.005], [2.26, 10.498, 5.44], [3.149, 1.334, 10.422], [4.19, 7.248, 8.236], [8.236, 1.189, 9.143], [9.948, 6.637, 5.673], [6.011, 10.142, 7.607], [7.526, 5.428, 5.979], [3.824, 7.222, 9.785], [5.747, 3.474, 6.38], [4.084, 1.8, 12.885], [4.978, 2.168, 6.92], [8.728, 5.92, 12.986], [9.974, 3.819, 11.915], [4.911, 2.234, 8.563], [9.001, 5.64, 6.527], [6.325, 7.916, 13.165], [5.216, 6.1, 6.34], [1.629, 1.094, 7.864], [0.123, 2.332, 11.821], [0.963, 3.523, 8.027], [5.652, 8.678, 11.923], [9.354, 7.14, 9.31], [5.325, 0.85, 12.48], [2.951, 2.224, 11.807], [8.395, 9.277, 10.888], [3.798, 5.715, 10.242], [4.682, 9.788, 12.67], [1.55, 2.078, 12.554], [6.573, 4.87, 8.433], [2.074, 9.091, 7.518], [6.876, 9.522, 11.381], [5.59, 1.049, 10.874], [9.752, 1.226, 12.628], [6.516, 0.966, 13.519], [10.255, 0.337, 13.916], [6.244, 4.941, 6.826], [4.938, 7.596, 6.868], [1.471, 7.997, 8.514], [6.199, 8.6, 7.14], [1.042, 6.544, 5.989], [1.518, 5.007, 5.706], [0.704, 3.779, 6.425], [9.767, 9.49, 18.506], [4.505, 2.738, 18.68], [6.223, 6.761, 20.75], [9.723, 4.238, 20.56], [6.149, 3.929, 18.424], [7.972, 5.646, 21.042], [7.968, 9.525, 22.496], [7.973, 10.721, 18.966], [6.223, 4.237, 20.559], [4.508, 5.316, 18.842], [2.722, 6.76, 20.752], [9.72, 5.748, 17.024], [4.472, 5.647, 21.042], [0.971, 0.398, 21.028], [7.976, 7.086, 22.562], [6.722, 10.421, 16.796], [9.722, 1.518, 20.742], [0.936, 2.92, 18.45], [0.742, 8.164, 18.268], [1.051, 7.396, 15.3], [2.841, 2.31, 16.828], [4.47, 9.526, 22.5], [4.472, 7.085, 22.566], [1.009, 5.387, 18.909], [6.219, 9.489, 20.547], [4.47, 4.272, 22.512], [9.722, 6.763, 20.74], [4.47, 1.83, 22.557], [9.722, 9.492, 20.545], [6.223, 8.236, 22.133], [4.457, 6.376, 16.859], [4.456, 10.34, 18.556], [2.722, 9.487, 20.546], [7.793, 6.607, 17.15], [9.732, 4.153, 18.401], [7.939, 2.902, 18.77], [5.878, 7.632, 17.664], [0.971, 5.646, 21.041], [9.722, 8.234, 22.128], [0.973, 4.272, 22.513], [0.972, 1.83, 22.559], [8.225, 8.24, 18.261], [2.722, 8.235, 22.133], [2.721, 1.513, 20.741], [7.895, 7.394, 15.34], [4.549, 1.232, 16.887], [9.722, 2.979, 22.14], [6.222, 2.979, 22.139], [6.218, 2.446, 16.823], [0.857, 1.521, 16.833], [7.971, 4.272, 22.515], [7.898, 5.404, 18.892], [2.72, 4.236, 20.557], [3.04, 7.774, 17.312], [4.466, 10.357, 15.487], [4.47, 0.397, 21.027], [0.967, 7.085, 22.563], [6.222, 1.513, 20.744], [8.042, 1.571, 17.296], [2.766, 3.83, 18.411], [7.972, 1.83, 22.561], [2.495, 9.374, 18.373], [9.542, 2.849, 16.821], [2.706, 5.174, 16.852], [0.99, 10.699, 18.943], [0.97, 9.525, 22.499], [1.163, 6.551, 17.063], [7.972, 0.4, 21.027], [2.078, 10.26, 16.67], [4.623, 6.998, 15.072], [6.413, 9.344, 18.421], [2.722, 2.979, 22.137], [2.71, 9.039, 14.874], [6.712, 9.673, 14.641], [6.284, 5.209, 16.694], [9.671, 0.264, 17.043], [0.916, 9.668, 13.78], [0.389, 1.413, 14.968], [8.947, 9.983, 14.477], [6.453, 5.992, 13.964], [9.728, 7.861, 13.875], [5.022, 5.288, 12.646]]}, "run_times": ["melt and quench of 2 cells with the learned potential PET-MAD, 64 runs (154 atoms): 2,004 to 4,438 s each on 4 vCPUs (AMD EPYC, Intel Xeon).", "r²SCAN relaxation, 128 runs (154 atoms): 98 to 738 s each on 16 vCPUs (AMD EPYC, Intel Xeon).", "HSE06 single point, 4 runs (154 atoms): 364 to 607 s each on 16 vCPUs (AMD EPYC)."]}